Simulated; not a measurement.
{"formula": "V3Au2", "space_group": "I4/mmm", "property": "electric field gradients and quadrupole couplings", "method": {"name": "r²SCAN", "program": "dft", "known_error": "These runs use the DFT code's usual PAW data, as the ground state did."}, "notes": ["The gradients are for atoms at rest. Vzz is the tensor's principal value of largest size. A coupling is the size of eQVzz/h, for the isotope's tabulated quadrupole moment Q (Stone, IAEA, INDC(NDS)-0833, 2021). A site's number counts its element's sites in the structure's order.", "Spin–orbit coupling is left out, which can move the gradients at and beside Au. In our tests it moved some heavy elements' by next to nothing, and Bi's in Bi₂Se₃ by over half.", "The gradients are those of the magnetic state, whose order, uneven filling of the orbitals or slight distortion can give a site a gradient or an asymmetry that the structure's symmetry forbids. Where it makes a site's atoms differ, the largest is given. An NQR line leaves out the hyperfine field of that order, which would split it.", "The remaining notes are on the crystal's structure and ground state.", "r²SCAN can give a metal moments that are too large, or that the real one lacks, and can choose the wrong order."], "caution": "Some of these results are doubtful; see the notes after them.", "structure": {"cell": {"a": 3.114, "c": 15.664}, "sites": [["V", "2a", 0, 0, 0], ["V", "4e", 0, 0, 0.4126], ["Au", "4e", 0, 0, 0.1897]], "relaxed_in": "r²SCAN", "starting_structure": "a calculated one from the Open Quantum Materials Database"}, "values": {"sites": {"V1": {"Vzz_1e21_V_per_m2": 2.74, "asymmetry": 0.01, "isotope": "51V", "quadrupole_coupling_size_MHz": 3.44, "highest_NQR_line_MHz": 0.737}, "V2": {"Vzz_1e21_V_per_m2": 0.78, "asymmetry": 0.02, "isotope": "51V", "quadrupole_coupling_size_MHz": 0.982, "highest_NQR_line_MHz": 0.21}, "Au": {"Vzz_1e21_V_per_m2": -11.7, "asymmetry": 0.01, "Vzz_axis": "along c (towards a neighbouring V)", "isotope": "197Au", "quadrupole_coupling_size_MHz": 155, "highest_NQR_line_MHz": 77.4}}}, "ground_state": {"method": "r²SCAN", "program": "dft", "energy_above_hull_meV_per_atom": 16, "magnetic_order": "antiferromagnetic"}, "notes_on_the_results": {"notes": ["By Löwdin's projections in the DFT code, Au's d orbitals hold 9.65 electrons, and dxy + dx²−y² − (dxz + dyz)/2 − dz² is +0.03, with z along the axis of Vzz. These counts move charge from anions to cations, so they compare only between sites with like neighbours, and to about 0.03 electron. A positive imbalance makes Vzz more positive, but uneven p orbitals, which aren't counted, often outweigh it.", "The gradient at Au is less sure than the known error says. Those of linear gold(I) were 11 to 38% too small, and those of square-planar gold(III) up to 1.9 mm/s off, most of all where the measured one is near zero.", "At V1 and V2, a coarser mesh of k-points may change the gradient by up to a quarter, or by 0.04 × 10²¹ V/m² where it is small."]}, "run_times": {"this_property": ["r²SCAN single point with electric field gradients (10 atoms, 2,688 k-points, spin-polarised): 84 s on 16 vCPUs (Intel Xeon).", "r²SCAN single point with electric field gradients on a coarser k-mesh as a check (10 atoms, 1,200 k-points, spin-polarised): 84 s on 16 vCPUs (Intel Xeon).", "r²SCAN single point (10 atoms, 576 k-points, spin-polarised): 30 s on 16 vCPUs (AMD EPYC).", "Together these used 53 vCPU-minutes."]}}